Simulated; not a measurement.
{"formula": "CuMnVO4", "space_group": "Cmcm", "property": "magnetocrystalline anisotropy and orbital moments", "method": {"name": "r²SCAN with spin–orbit coupling, in the projected form, by second variation, without the spins' canting", "program": "dft", "known_error": "On insulators with first-row d³ or high-spin d⁵ ions in our tests, it missed the measured anisotropy by up to 0.35 meV per magnetic atom. On eight of those in the DFT code, second variation missed by up to 0.13 meV, which was half of that crystal's measured value, and gave the wrong sign for one with a tiny anisotropy. r²SCAN has no unique form for spins that can tilt. On 60 random magnets with small cells, in the DFT code but with older PAW data and coarser k-meshes, the spin–orbit part in its multicollinear form, which we trust less, differed from the projected form's by a median of 21%, and had the other sign for 6."}, "notes": ["Spin–orbit coupling is added to the collinear state by second variation. In r²SCAN the spin moments within atomic spheres are Mn ±4.16 μB. This calculation leaves out the U, so its moments and gap differ from the ground state's. Without spin–orbit coupling, and on a rough k-mesh, the gap is about 1.3 eV.", "The anisotropy is for 0 K, and includes the dipolar energy.", "The remaining notes are on the crystal's structure and ground state.", "r²SCAN binds monovalent Cu in oxides too weakly against divalent Cu and the metal, by about 0.1 eV for each Cu atom in our test against measurement. So it makes Cu₂O unstable against CuO and Cu, though the real one is stable.", "In our tests on oxides of divalent Mn or Ni, the gap in r²SCAN with a U was mostly too narrow, by up to 1.8 eV.", "r²SCAN+U can choose the wrong magnetic order, or give one to a crystal that really has none."], "caution": "Some of these results are doubtful; see the notes after them.", "values": {"anisotropy_constant_MJ_per_m3": 0.067, "anisotropy_energy_meV_per_magnetic_atom": 0.034, "easy_axis": "b", "hard_axis": "c", "direction_is_clear_of_the_known_error": false}, "structure": {"cell": {"a": 5.823, "b": 8.725, "c": 6.372}, "sites": [["Cu", "4c", 0, 0.3203, 0.25], ["Mn", "4a", 0, 0, 0], ["V", "4c", 0, 0.6394, 0.25], ["O", "8f", 0, 0.247, 0.5316], ["O", "8g", 0.2447, 0.5204, 0.25]], "relaxed_in": "r²SCAN+U (U = 1.7 eV on Mn and 1 eV on V)", "starting_structure": "a measured one from the Crystallography Open Database"}, "ground_state": {"method": "r²SCAN+U", "program": "dft", "energy_above_hull_meV_per_atom": 25, "magnetic_order": "antiferromagnetic"}, "notes_on_the_results": {"notes": ["In the calculated order, spins are opposed in all of the Mn–Mn pairs at 3.19 Å. The real crystal's pattern can be another.", "The easiest direction comes out as b. Spins along a cost 0.0337 meV per magnetic atom more, and along c, the hardest, 0.1010. The barrier between the first two is K = 0.067 MJ/m³. K is less than semilocal functionals usually miss by in an insulator, so which direction is easier isn't settled.", "In meV per magnetic atom, the energy along a less that along b is made of +0.0396 from spin–orbit coupling in second variation and −0.0059 from the dipolar fields between the atoms (without a sample's shape). Half the change in each element's spin–orbit energy is Cu +0.0218, Mn +0.0156, V +0.0015, O +0.0005. That splits what two elements cause together equally between them, and would add up to the first part if second order were exact.", "Orbital moments projected on orthogonalised (Löwdin) atomic orbitals are all under 0.002 μB.", "The dipolar part is summed over the spin density of the run without spin–orbit coupling. It leaves out each atom's field on itself, taking an atom to be all the points that lie nearest to it. With touching spheres as the atoms, it would be −0.0085 meV per magnetic atom, in place of −0.0059.", "In its projected form, r²SCAN sees the spin density only along the direction that is being tested, so a tilt of the spins away from that direction has no exchange field. Symmetry lets the spins cant when they lie along some of these directions. The projected form leaves out the energy of that canting, which can exceed the whole anisotropy, and reverse its sign. Second variation in the multicollinear form, which includes canting but can also give an ion a false anisotropy, above all one of spin ½, would make the whole energy along a less that along b +0.0328 meV per magnetic atom, in place of +0.0337.", "The finest k-mesh has 288 points, with a smearing of 0.05 eV. The directions are compared by their free energies at that smearing. The PAW data and the cutoff, of 594 eV, are the defaults of the DFT code."]}, "run_times": {"this_property": ["r²SCAN single point (28 atoms, 36 k-points, spin-polarised): 21 s on 8 vCPUs (Intel Xeon).", "NumPy and SciPy, dipolar sum over the spin density: 18 s on 8 vCPUs (Intel Xeon).", "r²SCAN single point with force-theorem magnetic anisotropy, continued from the converged state, 2 runs (28 atoms, 36 k-points, 288-point k-mesh for the non-self-consistent bands, spin-polarised): 3.4 to 4.1 min each on 8 vCPUs (Intel Xeon).", "Together these used 65 vCPU-minutes."]}}